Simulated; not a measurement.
{"formula": "FrPb2F5", "space_group": "I4/mmm", "property": "effective masses", "method": {"name": "r²SCAN+rVV10 without spin–orbit coupling or phonons, as the bare bands' conductivity masses, averaged over each edge's carriers at 300 K", "program": "The DFT code and BoltzTraP2 26.3.1", "known_error": "Without spin–orbit coupling, masses in compounds of Tl, Pb, Bi, Po or At can be far off, and in our tests on two lead chalcogenides were about four times the measured ones or more."}, "notes": ["A carrier's mass is the harmonic mean over directions.", "The distance to the next band is the least at one k-point, among the states within 0.1 eV of the edge.", "Spin–orbit coupling on its heavy atoms can change the masses markedly.", "Values are capped at 50 mₑ. A heavier mass is only rough, and the interpolation's noise can make it far too light.", "Coordinates of k are in the reciprocal axes of the conventional cell.", "The remaining notes are on the crystal's structure and ground state.", "Nearly all the compounds of Fr from which the hull is built are copies of like elements' compounds, so a missing competing phase is likelier than usual.", "Without spin–orbit coupling, the gap in r²SCAN+rVV10 of a halide of Tl or Pb is typically about 10% too narrow.", "With spin–orbit coupling a gap in r²SCAN+rVV10 is usually too narrow, so it needn't be nearer the real one than the gap without."], "structure": {"cell": {"a": 4.732, "c": 13.626}, "sites": [["Fr", "2a", 0, 0, 0], ["Pb", "4e", 0, 0, 0.3286], ["F", "2b", 0, 0, 0.5], ["F", "8g", 0, 0.5, 0.1432]], "relaxed_in": "r²SCAN+rVV10", "starting_structure": "a guess, made by putting other elements into another crystal's structure, with its cell estimated from like compounds, by learned potentials and a fit to DFT's volumes"}, "values": {"electron_mass_mₑ": 0.42, "electron_masses_by_direction_mₑ": {"in the ab plane": 0.33, "along c": 0.89}, "electron_density_of_states_mass_mₑ": 0.75, "effective_density_of_conduction_states_at_300_K_per_cm3": 1.6e+19, "conduction_bottom_at": "zone-boundary point k = (0.5, 0.5, 0)", "distance_to_the_next_conduction_band_eV": 0.25, "hole_mass_mₑ": 0.93, "hole_masses_by_direction_mₑ": {"in the ab plane": 0.62, "along c": "over 50"}, "hole_density_of_states_mass_mₑ": 2.5, "effective_density_of_valence_states_at_300_K_per_cm3": 9.8e+19, "valence_top_at": "zone-boundary point k = (0.5, 0.5, 0)", "distance_to_the_next_valence_band_eV": 0.03}, "ground_state": {"method": "r²SCAN+rVV10", "program": "dft", "energy_above_hull_meV_per_atom": 25, "magnetic_order": "none"}, "notes_on_the_results": {"notes": ["Holes, whose edge lies at the zone-boundary point k = (0.5, 0.5, 0): 0.62 mₑ in the ab plane and 110 along c, with a harmonic mean of 0.93. Their density-of-states mass, with all bands and valleys, is 2.48 mₑ. At the edge's own wavevector, the next band lies 0.06 eV lower. Among the states within 0.1 eV of the edge, that vertical distance falls to about 0.03 eV."]}, "run_times": {"this_property": ["r²SCAN+rVV10 single point with band energies (8 atoms, 75 k-points, bands at 48 k-points): 21 s on 4 vCPUs (Intel Xeon).", "r²SCAN+rVV10 single point with band energies, 5 runs (8 atoms, 75 k-points): from 11 s (bands at 141 k-points) to 23 s (bands at 320 k-points) on 16 vCPUs (Intel Xeon), summing to 81 s.", "BoltzTraP2, band interpolation and Boltzmann transport (8 atoms, 4 bands, 485 irreducible k-points): 23 s on 4 vCPUs (AMD EPYC).", "Together these used 25 vCPU-minutes."]}}